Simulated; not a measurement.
{"formula": "LaYC", "space_group": "C2/m", "property": "Bader charges", "method": {"name": "r²SCAN+rVV10, with Bader's analysis of the density", "program": "our DFT code", "known_error": "In our tests on over 100 crystals, our DFT code's and VASP's mean charges of an element differed by 0.01 e in the median, and by about 0.3 e at most, in perchlorates, where our DFT code's match a calculation with all the electrons."}, "notes": ["Sites are numbered by element in the order of the structure's list, and are given only where an element's atoms differ by 0.05 e or more.", "A range is over the atoms of one site, which the magnetic order or its distortion makes unlike.", "A Bader charge is not an oxidation state: in a salt it's usually smaller, and in an alloy it also counts how the atoms share the space.", "Our own script averages the atoms' charges, and gives any maximum of the density on a bond between two like atoms of a non-metal or metalloid to those atoms.", "Electrons between the atoms, as in an electride, count as an atom's unless the density has a maximum there."], "values": {"mean_charges_e": {"La": 1.07, "Y": 1.16, "C": -2.21}, "charges_of_unlike_sites_e": {"Y": {"from": 1.14, "to": 1.19}}, "mean_basin_volumes_Å3": {"La": 29.9, "Y": 25.5, "C": 20.2}, "electrons_outside_the_atoms_per_formula_unit": null}, "structure": {"cell": {"a": 12.994, "b": 3.681, "c": 6.439, "beta": 99.12}, "sites": [["La", "4i", 0.137, 0, 0.3753], ["Y", "4i", 0.3537, 0, 0.1126], ["C", "4i", 0.2464, 0, 0.7606]], "relaxed_in": "r²SCAN+rVV10", "starting_structure": "a calculated one from the Alexandria database"}, "ground_state": {"method": "r²SCAN+rVV10", "program": "our DFT code", "energy_above_hull_meV_per_atom": 34, "magnetic_order": "ferrimagnetic"}, "notes_on_the_results": {"notes": ["The density has maxima away from the nuclei, whose electrons belong to no atom.", "Some maxima of the density away from the nuclei are so faint that a small change of the density could remove them, so we give no value for the electrons outside the atoms. Summed over a formula unit's atoms, the charges equal the number of those electrons, so the mean charges share that doubt.", "The remaining notes are on the crystal's structure and ground state.", "Each spin is spread over several atoms or lies between them. The spin density's absolute value adds up to 0.58 μB per formula unit, and the moments within atomic spheres, without their signs, to 0.04. The state that counts as parallel spins has a net moment of 0.60 μB per formula unit. DFT often gives a metal weak moments that the real one lacks, so this one's may not be real.", "Another opposed order of its spins, which wasn't relaxed, may lie as low, and would have somewhat different moments and bands."]}, "run_times": {"this_property": ["Our DFT code, r²SCAN+rVV10 single point with Bader charges (12 atoms, 320 k-points, spin-polarised): 14 min on 16 vCPUs (Intel Xeon)."]}}